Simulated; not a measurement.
{"series": "Guests making the same hops into vacancies of amorphous Ni₅₀Ta₅₀: hop 3, between sites of Ta", "what_changes": "the guest", "about": "These values are gathered from the members' own records, and the series may have further members that aren't given here. A pair of members is compared in the methods that have both. The methods disagree on it if two put it in opposite orders, each by more than any stated margin, and it's otherwise too close to tell if one is within that margin. Signs are counted likewise. A percentage is null where the mean size is within the margin. Agreement between methods doesn't show that they're right.", "quantities": [{"quantity": "the energy of putting the guest on that site, against both elements, in eV", "methods_and_checks": ["Plane-wave PAW DFT, on paths that a learned potential proposed, in cells of 100 to 120 atoms that learned potentials quenched. The other methods are single points on them, and PBEsol's and RPBE's are scaled to their own volumes. This missed its check. In 14 cases in glasses of metals alone, changes between guests in the main method's mean activation over the host's own atom were set against those in measured activation energies of diffusion (Hahn et al., 1987; Dörner and Mehrer, 1991; Sharma et al., 1994; Faupel et al., 2003). They were off by a mean of 0.28 eV, or 99% of their measured size, and 3 of the 6 over 0.3 eV had the right sign. No barrier, binding, substitution energy or vacancy's energy was checked by itself. Sites differ, and one guest's barriers in one host scatter by a median 60% of their mean."], "members": [{"member": "Li", "r²SCAN": 0.63, "PBEsol": 0.64, "RPBE": 0.58}, {"member": "Be", "r²SCAN": -0.05, "PBEsol": 0.01, "RPBE": 0.0}, {"member": "B", "r²SCAN": -0.11, "PBEsol": -0.05, "RPBE": 0.03}, {"member": "Na", "r²SCAN": 2.7, "PBEsol": 2.77, "RPBE": 2.71}, {"member": "Al", "r²SCAN": -0.82, "PBEsol": -0.73, "RPBE": -0.71}, {"member": "Si", "r²SCAN": -1.02, "PBEsol": -1.16, "RPBE": -0.89}, {"member": "P", "r²SCAN": -1.53, "PBEsol": -1.59, "RPBE": -1.28}, {"member": "K", "r²SCAN": 5.75, "PBEsol": 5.48, "RPBE": 5.75}, {"member": "Ti", "r²SCAN": -0.38, "PBEsol": -0.39, "RPBE": -0.34}, {"member": "V", "r²SCAN": -0.21, "PBEsol": -0.13, "RPBE": -0.11}, {"member": "Cr"}, {"member": "Mn"}, {"member": "Fe"}, {"member": "Co"}, {"member": "Ni", "r²SCAN": -0.43, "PBEsol": -0.49, "RPBE": -0.44}, {"member": "Cu", "r²SCAN": 0.07, "PBEsol": 0.07, "RPBE": 0.1}, {"member": "Zn", "r²SCAN": -0.12, "PBEsol": -0.09, "RPBE": -0.02}, {"member": "Ga", "r²SCAN": -0.62, "PBEsol": -0.62, "RPBE": -0.47}, {"member": "Ge", "r²SCAN": -0.57, "PBEsol": -0.71, "RPBE": -0.46}, {"member": "Y", "r²SCAN": 1.63, "PBEsol": 1.47, "RPBE": 1.46}, {"member": "Zr", "r²SCAN": 0.29, "PBEsol": 0.21, "RPBE": 0.2}, {"member": "Nb", "r²SCAN": 0.0, "PBEsol": 0.0, "RPBE": 0.0}, {"member": "Mo", "r²SCAN": -0.03, "PBEsol": -0.04, "RPBE": -0.01}, {"member": "Ru", "r²SCAN": -0.82, "PBEsol": -0.71, "RPBE": -0.71}, {"member": "Rh", "r²SCAN": -1.14, "PBEsol": -1.08, "RPBE": -1.04}, {"member": "Pd", "r²SCAN": -0.6, "PBEsol": -0.69, "RPBE": -0.59}, {"member": "Ag", "r²SCAN": 0.89, "PBEsol": 0.71, "RPBE": 0.85}, {"member": "In", "r²SCAN": 0.43, "PBEsol": 0.46, "RPBE": 0.64}, {"member": "Sn", "r²SCAN": 0.08, "PBEsol": 0.08, "RPBE": 0.22}, {"member": "Sb", "r²SCAN": 0.17, "PBEsol": 0.06, "RPBE": 0.28}, {"member": "La", "r²SCAN": 2.84, "PBEsol": 2.46, "RPBE": 2.59}, {"member": "Hf", "r²SCAN": 0.11, "PBEsol": 0.08, "RPBE": 0.09}, {"member": "W", "r²SCAN": 0.23, "PBEsol": 0.19, "RPBE": 0.22}, {"member": "Re", "r²SCAN": -0.38, "PBEsol": -0.29, "RPBE": -0.27}, {"member": "Ir", "r²SCAN": -1.39, "PBEsol": -1.25, "RPBE": -1.25}, {"member": "Pt", "r²SCAN": -1.4, "PBEsol": -1.34, "RPBE": -1.28}, {"member": "Au", "r²SCAN": -0.06, "PBEsol": -0.15, "RPBE": -0.03}, {"member": "Bi", "r²SCAN": 1.58, "PBEsol": 1.38, "RPBE": 1.6}]}, {"quantity": "the guest's binding to the vacancy, positive where they attract, in eV", "methods_and_checks": ["Plane-wave PAW DFT, on paths that a learned potential proposed, in cells of 100 to 120 atoms that learned potentials quenched. The other methods are single points on them, and PBEsol's and RPBE's are scaled to their own volumes. This missed its check. In 14 cases in glasses of metals alone, changes between guests in the main method's mean activation over the host's own atom were set against those in measured activation energies of diffusion (Hahn et al., 1987; Dörner and Mehrer, 1991; Sharma et al., 1994; Faupel et al., 2003). They were off by a mean of 0.28 eV, or 99% of their measured size, and 3 of the 6 over 0.3 eV had the right sign. No barrier, binding, substitution energy or vacancy's energy was checked by itself. Sites differ, and one guest's barriers in one host scatter by a median 60% of their mean."], "members": [{"member": "Li", "note": "The pair falls from its start with hardly any barrier, so that is no resting place."}, {"member": "Be", "r²SCAN": -0.36, "PBEsol": -0.34, "RPBE": -0.27}, {"member": "B", "note": "Its record lists a doubt.", "r²SCAN": -0.27, "PBEsol": -0.28, "RPBE": -0.24}, {"member": "Na", "note": "The guest's places with and without the vacancy are 1.7 Å apart, so the difference between two sites might count as binding."}, {"member": "Al", "r²SCAN": -0.01, "PBEsol": 0.07, "RPBE": 0.04}, {"member": "Si", "r²SCAN": 0.02, "PBEsol": -0.04, "RPBE": 0.04}, {"member": "P", "r²SCAN": 0.01, "PBEsol": -0.02, "RPBE": 0.01}, {"member": "K", "note": "The guest's places with and without the vacancy are 1.5 Å apart, so the difference between two sites might count as binding."}, {"member": "Ti", "r²SCAN": 0.03, "PBEsol": 0.01, "RPBE": 0.03}, {"member": "V", "r²SCAN": -0.39, "PBEsol": -0.53, "RPBE": -0.41}, {"member": "Cr"}, {"member": "Mn"}, {"member": "Fe"}, {"member": "Co"}, {"member": "Ni", "r²SCAN": -0.57, "PBEsol": -0.54, "RPBE": -0.45}, {"member": "Cu", "r²SCAN": -0.33, "PBEsol": -0.29, "RPBE": -0.22}, {"member": "Zn", "r²SCAN": -0.09, "PBEsol": -0.03, "RPBE": 0.01}, {"member": "Ga", "r²SCAN": 0.02, "PBEsol": 0.07, "RPBE": 0.09}, {"member": "Ge", "r²SCAN": 0.15, "PBEsol": 0.13, "RPBE": 0.16}, {"member": "Y", "note": "The guest's places with and without the vacancy are 1.5 Å apart, so the difference between two sites might count as binding."}, {"member": "Zr", "note": "The guest's places with and without the vacancy are 1.8 Å apart, so the difference between two sites would count as binding."}, {"member": "Nb", "r²SCAN": -0.06, "PBEsol": -0.07, "RPBE": -0.08}, {"member": "Mo", "r²SCAN": -0.55, "PBEsol": -0.52, "RPBE": -0.48}, {"member": "Ru", "r²SCAN": -0.6, "PBEsol": -0.59, "RPBE": -0.51}, {"member": "Rh", "r²SCAN": -0.43, "PBEsol": -0.42, "RPBE": -0.36}, {"member": "Pd", "r²SCAN": -0.13, "PBEsol": -0.13, "RPBE": -0.08}, {"member": "Ag", "r²SCAN": 0.2, "PBEsol": 0.22, "RPBE": 0.25}, {"member": "In", "r²SCAN": 0.58, "PBEsol": 0.63, "RPBE": 0.62}, {"member": "Sn", "r²SCAN": 0.65, "PBEsol": 0.7, "RPBE": 0.66}, {"member": "Sb", "r²SCAN": 0.8, "PBEsol": 0.82, "RPBE": 0.78}, {"member": "La", "note": "The guest's places with and without the vacancy are 1.4 Å apart, so the difference between two sites might count as binding."}, {"member": "Hf", "note": "The pair falls from its start with hardly any barrier, so that is no resting place."}, {"member": "W", "r²SCAN": -0.46, "PBEsol": -0.43, "RPBE": -0.4}, {"member": "Re", "r²SCAN": -0.57, "PBEsol": -0.57, "RPBE": -0.5}, {"member": "Ir", "r²SCAN": -0.44, "PBEsol": -0.42, "RPBE": -0.38}, {"member": "Pt", "r²SCAN": -0.16, "PBEsol": -0.14, "RPBE": -0.12}, {"member": "Au", "r²SCAN": 0.17, "PBEsol": 0.19, "RPBE": 0.2}, {"member": "Bi", "note": "Its record lists a doubt.", "r²SCAN": 1.17, "PBEsol": 1.19, "RPBE": 1.15}]}, {"quantity": "the hop's barrier, in eV", "methods_and_checks": ["Plane-wave PAW DFT, on paths that a learned potential proposed, in cells of 100 to 120 atoms that learned potentials quenched. The other methods are single points on them, and PBEsol's and RPBE's are scaled to their own volumes. This missed its check. In 14 cases in glasses of metals alone, changes between guests in the main method's mean activation over the host's own atom were set against those in measured activation energies of diffusion (Hahn et al., 1987; Dörner and Mehrer, 1991; Sharma et al., 1994; Faupel et al., 2003). They were off by a mean of 0.28 eV, or 99% of their measured size, and 3 of the 6 over 0.3 eV had the right sign. No barrier, binding, substitution energy or vacancy's energy was checked by itself. Sites differ, and one guest's barriers in one host scatter by a median 60% of their mean."], "members": [{"member": "Li", "note": "The guest hardly rests at its start, as its path rises by under 0.05 eV, on the band or in the single points."}, {"member": "Be", "r²SCAN": 0.42, "PBEsol": 0.34, "RPBE": 0.4}, {"member": "B", "note": "Its record lists a doubt.", "r²SCAN": 0.93, "PBEsol": 0.93, "RPBE": 0.8}, {"member": "Na", "note": "From both sites the guest relaxed to within 1 Å of one place, so it makes no hop between them."}, {"member": "Al", "r²SCAN": 0.32, "PBEsol": 0.26, "RPBE": 0.26}, {"member": "Si", "r²SCAN": 0.55, "PBEsol": 0.42, "RPBE": 0.46}, {"member": "P", "r²SCAN": 1.0, "PBEsol": 0.88, "RPBE": 0.87}, {"member": "K", "note": "From both sites the guest relaxed to within 1 Å of one place, so it makes no hop between them."}, {"member": "Ti", "r²SCAN": 0.16, "PBEsol": 0.1, "RPBE": 0.14}, {"member": "V", "r²SCAN": 0.24, "PBEsol": 0.19, "RPBE": 0.22}, {"member": "Cr"}, {"member": "Mn"}, {"member": "Fe"}, {"member": "Co"}, {"member": "Ni", "r²SCAN": 0.43, "PBEsol": 0.37, "RPBE": 0.37}, {"member": "Cu", "r²SCAN": 0.32, "PBEsol": 0.29, "RPBE": 0.27}, {"member": "Zn", "r²SCAN": 0.24, "PBEsol": 0.22, "RPBE": 0.19}, {"member": "Ga", "r²SCAN": 0.26, "PBEsol": 0.23, "RPBE": 0.2}, {"member": "Ge", "r²SCAN": 0.38, "PBEsol": 0.3, "RPBE": 0.28}, {"member": "Y", "note": "From both sites the guest relaxed to within 1 Å of one place, so it makes no hop between them."}, {"member": "Zr", "note": "From both sites the guest relaxed to within 1 Å of one place, so it makes no hop between them."}, {"member": "Nb", "r²SCAN": 0.08, "PBEsol": 0.03, "RPBE": 0.1}, {"member": "Mo", "r²SCAN": 0.14, "PBEsol": 0.12, "RPBE": 0.17}, {"member": "Ru", "r²SCAN": 0.45, "PBEsol": 0.38, "RPBE": 0.42}, {"member": "Rh", "r²SCAN": 0.45, "PBEsol": 0.4, "RPBE": 0.41}, {"member": "Pd", "r²SCAN": 0.36, "PBEsol": 0.33, "RPBE": 0.31}, {"member": "Ag", "r²SCAN": 0.2, "PBEsol": 0.19, "RPBE": 0.17}, {"member": "In", "r²SCAN": 0.16, "PBEsol": 0.14, "RPBE": 0.13}, {"member": "Sn", "r²SCAN": 0.29, "PBEsol": 0.25, "RPBE": 0.23}, {"member": "Sb", "r²SCAN": 0.48, "PBEsol": 0.43, "RPBE": 0.4}, {"member": "La", "note": "From both sites the guest relaxed to within 1 Å of one place, so it makes no hop between them."}, {"member": "Hf", "note": "The guest hardly rests at its start, as its path rises by under 0.05 eV, on the band or in the single points."}, {"member": "Ta", "r²SCAN": 0.25, "PBEsol": 0.17, "RPBE": 0.26}, {"member": "W", "r²SCAN": 0.37, "PBEsol": 0.3, "RPBE": 0.38}, {"member": "Re", "r²SCAN": 0.55, "PBEsol": 0.46, "RPBE": 0.55}, {"member": "Ir", "r²SCAN": 0.69, "PBEsol": 0.62, "RPBE": 0.64}, {"member": "Pt", "r²SCAN": 0.58, "PBEsol": 0.53, "RPBE": 0.51}, {"member": "Au", "r²SCAN": 0.35, "PBEsol": 0.33, "RPBE": 0.3}, {"member": "Bi", "note": "Its record lists a doubt.", "r²SCAN": 0.28, "PBEsol": 0.25, "RPBE": 0.23}]}, {"quantity": "the energy of forming the vacancy beside the guest and making the hop, over that for the host's own atom, in eV", "methods_and_checks": ["Plane-wave PAW DFT, on paths that a learned potential proposed, in cells of 100 to 120 atoms that learned potentials quenched. The other methods are single points on them, and PBEsol's and RPBE's are scaled to their own volumes. This missed its check. In 14 cases in glasses of metals alone, changes between guests in the main method's mean activation over the host's own atom were set against those in measured activation energies of diffusion (Hahn et al., 1987; Dörner and Mehrer, 1991; Sharma et al., 1994; Faupel et al., 2003). They were off by a mean of 0.28 eV, or 99% of their measured size, and 3 of the 6 over 0.3 eV had the right sign. No barrier, binding, substitution energy or vacancy's energy was checked by itself. Sites differ, and one guest's barriers in one host scatter by a median 60% of their mean."], "members": [{"member": "Li", "note": "The guest hardly rests at its start, as its path rises by under 0.05 eV, on the band or in the single points."}, {"member": "Be", "r²SCAN": 0.53, "PBEsol": 0.5, "RPBE": 0.41}, {"member": "B", "note": "Its record lists a doubt.", "r²SCAN": 0.95, "PBEsol": 1.04, "RPBE": 0.78}, {"member": "Na", "note": "From both sites the guest relaxed to within 1 Å of one place, so it makes no hop between them."}, {"member": "Al", "r²SCAN": 0.08, "PBEsol": 0.02, "RPBE": -0.03}, {"member": "Si", "r²SCAN": 0.28, "PBEsol": 0.29, "RPBE": 0.17}, {"member": "P", "r²SCAN": 0.74, "PBEsol": 0.73, "RPBE": 0.6}, {"member": "K", "note": "From both sites the guest relaxed to within 1 Å of one place, so it makes no hop between them."}, {"member": "Ti", "r²SCAN": -0.11, "PBEsol": -0.09, "RPBE": -0.14}, {"member": "V", "r²SCAN": 0.38, "PBEsol": 0.55, "RPBE": 0.38}, {"member": "Cr"}, {"member": "Mn"}, {"member": "Fe"}, {"member": "Co"}, {"member": "Ni", "r²SCAN": 0.75, "PBEsol": 0.74, "RPBE": 0.57}, {"member": "Cu", "r²SCAN": 0.4, "PBEsol": 0.4, "RPBE": 0.24}, {"member": "Zn", "r²SCAN": 0.08, "PBEsol": 0.08, "RPBE": -0.07}, {"member": "Ga", "r²SCAN": -0.01, "PBEsol": -0.01, "RPBE": -0.15}, {"member": "Ge", "r²SCAN": -0.01, "PBEsol": 0.01, "RPBE": -0.14}, {"member": "Y", "note": "From both sites the guest relaxed to within 1 Å of one place, so it makes no hop between them."}, {"member": "Zr", "note": "From both sites the guest relaxed to within 1 Å of one place, so it makes no hop between them."}, {"member": "Nb", "r²SCAN": -0.11, "PBEsol": -0.07, "RPBE": -0.08}, {"member": "Mo", "r²SCAN": 0.44, "PBEsol": 0.46, "RPBE": 0.39}, {"member": "Ru", "r²SCAN": 0.8, "PBEsol": 0.8, "RPBE": 0.68}, {"member": "Rh", "r²SCAN": 0.64, "PBEsol": 0.65, "RPBE": 0.51}, {"member": "Pd", "r²SCAN": 0.24, "PBEsol": 0.28, "RPBE": 0.14}, {"member": "Ag", "r²SCAN": -0.26, "PBEsol": -0.2, "RPBE": -0.34}, {"member": "In", "r²SCAN": -0.67, "PBEsol": -0.67, "RPBE": -0.75}, {"member": "Sn", "r²SCAN": -0.61, "PBEsol": -0.62, "RPBE": -0.69}, {"member": "Sb", "r²SCAN": -0.56, "PBEsol": -0.56, "RPBE": -0.64}, {"member": "La", "note": "From both sites the guest relaxed to within 1 Å of one place, so it makes no hop between them."}, {"member": "Hf", "note": "The guest hardly rests at its start, as its path rises by under 0.05 eV, on the band or in the single points."}, {"member": "W", "r²SCAN": 0.58, "PBEsol": 0.56, "RPBE": 0.53}, {"member": "Re", "r²SCAN": 0.88, "PBEsol": 0.86, "RPBE": 0.8}, {"member": "Ir", "r²SCAN": 0.89, "PBEsol": 0.87, "RPBE": 0.76}, {"member": "Pt", "r²SCAN": 0.48, "PBEsol": 0.5, "RPBE": 0.37}, {"member": "Au", "r²SCAN": -0.07, "PBEsol": -0.03, "RPBE": -0.16}, {"member": "Bi", "note": "Its record lists a doubt.", "r²SCAN": -1.14, "PBEsol": -1.11, "RPBE": -1.17}]}]}